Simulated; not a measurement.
{"molecule": "TiCl4(NH3)", "what": "The cross section and rate for the ionisation of amminetetrachlorotitanium by electrons, with its polarisability, in the gas", "formula": "H3Cl4NTi", "ligands": {"NH3": "ammine"}, "about": "Each species is calculated as one molecule in vacuum, in its lowest form found. Molecules are chosen to fill series, and some have never been made.", "series": ["The ions of MCl4(NH3), in the gas", "The ions of TiCl4L (L neutral), in the gas", "The ions of TiClₙ(NH3), in the gas"], "method": {"structure": "The lowest form found of the neutral, a singlet, from starts that the learned potential OrbMol-v2 proposed. It was relaxed in ωB97X-D3(BJ), in PySCF.", "cross_section": "The binary-encounter-Bethe (BEB) model of Kim and Rudd (Phys. Rev. A 50, 3954), a formula with no fitted constant, on the binding and kinetic energies of Hartree–Fock orbitals from PySCF 2.15.1. Those are in def2-TZVP. The level with the largest share (90%) of the orbital that ωB97X-D3(BJ)'s ion lacks is moved to ωB97M-V's vertical ionisation energy, as is any that lies above that, and the others keep Hartree–Fock's energies, which are often too deep. The rates depend strongly on those levels, so they're rougher than the peak. It's the total over all the ions that a collision gives, but leaves out excitation followed by autoionisation. Orbitals of like energies are listed together. Atoms beyond Ne have that basis uncontracted, and SBKJC core potentials, after Huo and Kim (Chem. Phys. Lett. 319, 576). Ionisation from those cores is left out.", "on_G₀W₀'s_levels": "The same sum, on ωB97X-D3(BJ)'s orbitals in that basis, with their binding energies from PySCF's G₀W₀ (density-fitted, by analytic continuation), and with no level moved. Each estimates a band of the photoelectron spectrum, without spin–orbit coupling, though beyond about 20 eV a real band often breaks up into satellites. Levels that DFT puts deeper than 40 eV only keep DFT's energies, and are marked so. A level's make-up is Löwdin's, in the free atoms' orbitals.", "dipole_and_polarisability": "ωB97M-V without its VV10 term, in PySCF, with all electrons in x2c-TZVPPall and diffuse functions. The polarisability is the electronic part alone, from the dipole in small static fields."}, "checks_against_measurements": ["On 1 measured peak cross section of a transition metal's compound, BEB on Hartree–Fock's levels is off by 0.30 Å² (2.0%), but that is too few to judge. BEB on G₀W₀'s levels is off by 9.7%.", "The rates, and the cross sections away from the peak, aren't checked.", "On 23 measured first photoelectron bands of transition metals' compounds (mostly closed shells), G₀W₀ is off by a mean of 0.25 eV (2.6%) and at most 0.7 eV, which passes the limit of 5% that was set beforehand. Their deeper levels aren't checked.", "On 16 measured polarisabilities (of hydrides, halides, three metallocenes and OsO4), ωB97M-V is off by a mean of 0.31 Å³ (3.6%), which passes the limit of 6% that was set beforehand, as do its trends. It had no case like this one, so this counts as unchecked."], "vertical_ionisation_energy_eV": {"ωB97M-V": 10.88, "PBE0-D3(BJ)": 10.54, "r²SCAN-D4": 10.29, "B2GP-PLYP-D3(BJ)": 10.8, "CCSD(T)": 10.89}, "Hartree–Fock_orbitals_[binding_eV,kinetic_eV,electrons]": [[11.9, 24.9, 4, "moved to the ionisation energy"], [12.3, 29.5, 2], [12.5, 23.7, 2], [13.4, 23.4, 4], [13.7, 23.6, 4], [14.3, 30.5, 6], [14.7, 30.3, 2], [16.3, 35.9, 2], [19.8, 36.0, 4], [29.2, 16.4, 6], [29.7, 15.1, 2], [33.8, 49.2, 2], [54.9, 66.8, 6], [85.4, 37.8, 2], [425.5, 601.8, 2]], "BEB_cross_section_Å²": {"12 eV": 0.277, "15 eV": 2.05, "20 eV": 6.42, "30 eV": 12.3, "50 eV": 17.1, "70 eV": 18.0, "100 eV": 17.5, "200 eV": 13.8, "500 eV": 8.05, "1000 eV": 4.86}, "its_peak": {"eV": 73, "Å²": 18.0}, "BEB_rate_coefficient_for_Maxwellian_electrons_m³_per_s": {"kT = 2 eV": {"value": 2.9e-16, "with_the_methods'_highest_and_lowest_ionisation_energies": [2.9e-16, 3.6e-16]}, "kT = 3 eV": {"value": 2.9e-15, "with_the_methods'_highest_and_lowest_ionisation_energies": [2.9e-15, 3.3e-15]}, "kT = 5 eV": {"value": 2.2e-14, "with_the_methods'_highest_and_lowest_ionisation_energies": [2.2e-14, 2.3e-14]}, "kT = 10 eV": {"value": 1.2e-13, "with_the_methods'_highest_and_lowest_ionisation_energies": [1.2e-13, 1.3e-13]}}, "on_G₀W₀'s_levels": {"G₀W₀_levels_[binding_eV,kinetic_eV,electrons,make-up]": [[11.1, 25.3, 4, "99% Cl 3p"], [11.3, 31.4, 2, "79% Cl 3p"], [11.5, 24.0, 2, "100% Cl 3p"], [12.3, 24.4, 4, "93% Cl 3p"], [12.6, 25.9, 4, "82% Cl 3p"], [12.9, 28.6, 2, "87% Cl 3p"], [13.0, 34.8, 4, "77% Cl 3p"], [13.3, 33.8, 2, "74% Cl 3p"], [14.5, 36.0, 2, "57% N 2p, 26% Cl 3p"], [18.5, 36.6, 4, "65% N 2p, 30% H 1s"], [24.5, 16.6, 6, "93% Cl 3s"], [25.0, 15.3, 2, "83% Cl 3s"], [29.5, 49.9, 2, "60% N 2s, 34% H 1s"], [46.9, 65.6, 6, "98% Ti 3p", "DFT's"], [72.2, 37.2, 2, "98% Ti 3s", "DFT's"], [394.0, 601.4, 2, "100% N 1s", "DFT's"]], "BEB_cross_section_Å²": {"12 eV": 0.345, "15 eV": 3.17, "20 eV": 8.12, "30 eV": 14.6, "50 eV": 19.7, "70 eV": 20.6, "100 eV": 19.8, "200 eV": 15.5, "500 eV": 8.95, "1000 eV": 5.39}, "its_peak": {"eV": 70, "Å²": 20.6}, "BEB_rate_coefficient_for_Maxwellian_electrons_m³_per_s": {"kT = 2 eV": 4.1e-16, "kT = 3 eV": 3.9e-15, "kT = 5 eV": 2.8e-14, "kT = 10 eV": 1.5e-13}, "agreement": "Its first level, at 11.05 eV, is 1% above ωB97M-V's vertical ionisation energy without its spin–orbit shift. Its peak is 14% above that on Hartree–Fock's levels, and its rate at kT = 3 eV is 35% above theirs."}, "in_ωB97M-V": {"dipole_moment_D": 4.97, "mean_polarisability_Å³": 16.2}, "atoms_in_ωB97X-D3(BJ)_Å": "Ti 0.000 0.000 0.000; Cl 0.673 -2.047 0.384; Cl -2.090 -0.464 -0.526; Cl 1.404 0.480 -1.630; Cl 0.407 0.834 1.999; N -0.702 2.124 -0.404; H 0.059 2.780 -0.264; H -1.461 2.371 0.222; H -1.031 2.212 -1.360", "run_times": ["ωB97X-D3(BJ) relaxations of a neutral species, with its vibrations, and its single points in four functionals and with spin–orbit coupling, and its ions at that structure, its Hartree–Fock orbitals and its dipole in small fields, in PySCF (9 atoms): 944 s on 8 vCPUs (Intel Xeon).", "ωB97X-D3(BJ) single points of a neutral and its cation, with the neutral's Hartree–Fock orbitals and G0W0 levels, in PySCF (9 atoms): 122 s on 4 vCPUs (Intel Xeon)."]}